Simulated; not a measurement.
{"formula": "Pt2InSn", "space_group": "Pmmn", "property": "Mössbauer parameters", "of": {"nucleus": "119Sn"}, "method": {"name": "r²SCAN", "program": "dft", "known_error": "In our tests its isomer shifts missed 27 measured ones by 0.12 mm/s on average, and its splittings were typically a quarter off, and too large for tin(II)."}, "notes": ["The parameters are for atoms at rest. Velocities are for the γ ray of 23.87 keV. The splitting has the sign of eQVzz, for the excited level's tabulated quadrupole moment Q of −132 mb (Stone, IAEA, INDC(NDS)-0833, 2021).", "The isomer shift is against CaSnO₃ or SnO₂, from the density at the nucleus by a straight line that is fitted to the measured shifts of 27 sites. How well it ranks similar crystals hasn't been tested.", "Spin–orbit coupling is left out, which can move the gradients at and beside Pt, In and Sn. In our tests it moved some heavy elements' by next to nothing, and Bi's in Bi₂Se₃ by over half."], "structure": {"origin_choice": 2, "cell": {"a": 4.109, "b": 5.518, "c": 7.162}, "sites": [["Pt", "4e", 0.25, 0.5015, 0.2427], ["In", "2a", 0.25, 0.25, 0.5781], ["Sn", "2b", 0.25, 0.75, 0.9132]], "relaxed_in": "r²SCAN", "starting_structure": "a calculated one from the Alexandria database"}, "values": {"sites": {"Sn": {"isomer_shift_mm_per_s": 1.76, "quadrupole_splitting_mm_per_s": -0.57, "Vzz_1e21_V_per_m2": 6.88, "asymmetry": 0.18, "Vzz_axis": "along b"}}}, "ground_state": {"method": "r²SCAN", "program": "dft", "energy_above_hull_meV_per_atom": 0, "magnetic_order": "none"}, "notes_on_the_results": {"notes": ["By Löwdin's projections, Sn's valence shell holds 1.47 s and 2.49 p electrons, of which the p orbital along the axis of Vzz holds 0.78 electrons, and the two across it 0.85 each on average. These counts move charge from anions to cations, so they compare only between sites with like neighbours, and to about 0.03 electron. In our tests an imbalance of under 0.2 electron followed the gradient poorly. In a few test crystals an s electron was worth about +3.6 mm/s of shift, and a p electron −0.4.", "The remaining notes are on the crystal's structure and ground state.", "The crystal's relaxation began in space group P2_1/m with 8 atoms in the primitive cell, and ended within 0.03 Å of the higher symmetry of space group Pmmn."]}, "run_times": {"this_property": ["r²SCAN single point with electric field gradients, 2 runs (8 atoms): 16 s (1,120 k-points) and 33 s (2,400 k-points) on 16 vCPUs (AMD EPYC).", "r²SCAN single point (8 atoms, 540 k-points): 14 s on 16 vCPUs (AMD EPYC).", "Together these used 17 vCPU-minutes."]}}